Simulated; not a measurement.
{"formula": "BaCoSb2", "space_group": "Cmcm", "property": "magnetocrystalline anisotropy and orbital moments", "method": {"name": "r²SCAN with spin–orbit coupling, in the projected form, by second variation, summed by tetrahedra", "program": "dft", "known_error": "On 20 ferromagnetic metals in our tests, given their measured structures and orders, it had the measured easy direction for 16 and the anisotropy constant within a factor of two for 10, but another order can reverse its sign. r²SCAN has no unique form for spins that can tilt. On 60 random magnets with small cells, in the DFT code but with smearing, older PAW data and coarser k-meshes, the spin–orbit part in its multicollinear form, which we trust less, differed from the projected form's by a median of 21%, and had the other sign for 6. In the projected form, second variation came within 10% of self-consistent runs for 56 of the 58 of those that had both."}, "notes": ["In the calculated order, spins are opposed in half of the Co–Co pairs at 4.05 Å and in all at 4.80 Å. The real crystal's pattern can be another.", "The anisotropy is for 0 K, and includes the dipolar energy. We haven't tested the orbital moments against measurements.", "The remaining notes are on the crystal's structure and ground state.", "r²SCAN puts the magnetic metals Cr, Fe and Co too low in energy beside many of their compounds, so one that has been made can seem unstable, most of all where that element is among its competing phases.", "r²SCAN+rVV10 can give a metal moments that are too large, or that the real one lacks, and can choose the wrong order."], "caution": "The crystal's structure or ground state is in some doubt; see the notes after the results.", "values": {"anisotropy_constant_MJ_per_m3": 0.53, "anisotropy_energy_meV_per_magnetic_atom": 0.34, "easy_axis": "[−0.03 0.05 1]", "hard_axis": "[2 −4 3]", "direction_is_clear_of_the_k_point_error": true, "orbital_moments_μB": {"spins along [−0.03 0.05 1]": {"Co": 0.128}, "spins along [1 0.04 0]": {"Co": 0.103}}}, "structure": {"cell": {"a": 4.806, "b": 18.06, "c": 4.795}, "sites": [["Ba", "4c", 0, 0.1057, 0.25], ["Co", "4c", 0, 0.3113, 0.25], ["Sb", "4c", 0, 0.4494, 0.25], ["Sb", "4c", 0, 0.7498, 0.25]], "relaxed_in": "r²SCAN+rVV10", "starting_structure": "a calculated one from the Open Quantum Materials Database"}, "ground_state": {"method": "r²SCAN+rVV10", "program": "dft", "energy_above_hull_meV_per_atom": 110, "magnetic_order": "antiferromagnetic"}, "notes_on_the_results": {"notes": ["Spin–orbit coupling is added to the collinear state by second variation. In r²SCAN the spin moments within atomic spheres are Co ±1.24 μB.", "The easiest direction is [−0.03 0.05 1]. Spins along [1 0.04 0] cost 0.344 meV per magnetic atom more, and along [2 −4 3], the hardest, 0.762. The barrier between the first two is K = 0.53 MJ/m³, to within about 0.02 from the k-points and how they are summed. The order has less symmetry than the crystal, and this is for the domain whose spins are reversed by the shortest step along [1 −1 0] and kept by that along [110].", "In meV per magnetic atom, the energy along [1 0.04 0] less that along [−0.03 0.05 1] is made of +0.327 from spin–orbit coupling in second variation with smearing, +0.017 from removing the smearing and +0.000 from the dipolar fields between the atoms (without a sample's shape). Half the change in each element's spin–orbit energy is Ba +0.035, Co +0.299, Sb −0.032. That splits what two elements cause together equally between them, and would add up to the first part if second order were exact.", "Orbital moments are means over a site's atoms, projected on orthogonalised (Löwdin) atomic orbitals, in second variation, and positive where parallel to the atom's spin.", "The dipolar part is summed over the spin density of the run without spin–orbit coupling. It leaves out each atom's field on itself, taking an atom to be all the points that lie nearest to it.", "In its projected form, r²SCAN sees the spin density only along the direction that is being tested, so a tilt of the spins away from that direction has no exchange field.", "The finest k-mesh has 896 points. The directions' energies are summed on it by tetrahedra, which have no smearing but converge more slowly with the k-mesh. The density, the spin and orbital moments and the elements' shares have a Gaussian smearing of 0.1 eV. The PAW data and the cutoff, of 561 eV, are the defaults of the DFT code.", "The remaining notes are on the crystal's structure and ground state.", "In its magnetic order, a distortion strains the crystal by up to 0.5% and shifts atoms by up to 0.02 Å, which is averaged out in the structure that is given."]}, "run_times": {"this_property": ["r²SCAN single point (16 atoms, 112 k-points, spin-polarised): 34 s on 16 vCPUs (Intel Xeon).", "NumPy and SciPy, dipolar sum over the spin density: 4 s on 16 vCPUs (Intel Xeon).", "r²SCAN single point with force-theorem magnetic anisotropy, continued from the converged state, 2 runs (16 atoms, 112 k-points, spin-polarised): 1.8 min and 8.9 min (896-point k-mesh for the non-self-consistent bands) on 16 vCPUs (Intel Xeon).", "Together these used 3.0 vCPU-hours."]}}